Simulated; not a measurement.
{"formula": "AgAuIn", "space_group": "I4mm", "property": "electric field gradients and quadrupole couplings", "method": {"name": "r²SCAN", "program": "dft", "known_error": "These runs use's own PAW data, which differ from the ground state's."}, "notes": ["The gradients are for atoms at rest. Vzz is the tensor's principal value of largest size. A coupling is the size of eQVzz/h, for the isotope's tabulated quadrupole moment Q (Stone, IAEA, INDC(NDS)-0833, 2021).", "Spin–orbit coupling is left out, which can move the gradients at and beside Au and In. In our tests it moved some heavy elements' by next to nothing, and Bi's in Bi₂Se₃ by over half."], "caution": "Some of these results are doubtful; see the notes after them.", "structure": {"cell": {"a": 3.65, "c": 8.675}, "sites": [["Ag", "2a", 0, 0, 0], ["Au", "2a", 0, 0, 0.3364], ["In", "2a", 0, 0, 0.6699]], "relaxed_in": "r²SCAN", "starting_structure": "a calculated one from the Alexandria database"}, "values": {"sites": {"Ag": {"Vzz_1e21_V_per_m2": -4.13, "asymmetry": 0.0}, "Au": {"Vzz_1e21_V_per_m2": -14.7, "asymmetry": 0.0, "Vzz_axis": "along c (along its bonds to Ag and In)", "isotope": "197Au", "quadrupole_coupling_size_MHz": 194, "highest_NQR_line_MHz": 97.1}, "In": {"Vzz_1e21_V_per_m2": -8.99, "asymmetry": 0.0, "isotope": "115In", "quadrupole_coupling_size_MHz": 168, "highest_NQR_line_MHz": 28.0}}}, "ground_state": {"method": "r²SCAN", "program": "dft", "energy_above_hull_meV_per_atom": 63, "magnetic_order": "none"}, "notes_on_the_results": {"notes": ["By Löwdin's projections in the DFT code, Au's d orbitals hold 9.71 electrons, and dxy + dx²−y² − (dxz + dyz)/2 − dz² is +0.01, with z along the axis of Vzz. These counts move charge from anions to cations, so they compare only between sites with like neighbours, and to about 0.03 electron. A positive imbalance makes Vzz more positive, but uneven p orbitals, which aren't counted, often outweigh it.", "The gradient at Au is less sure than the known error says. Those of linear gold(I) were 11 to 38% too small, and those of square-planar gold(III) up to 1.9 mm/s off, most of all where the measured one is near zero.", "At Ag and In, a coarser mesh of k-points may change the gradient by up to a quarter, or by 0.04 × 10²¹ V/m² where it is small."]}, "run_times": {"this_property": ["r²SCAN single point with electric field gradients (3 atoms, 18,432 k-points): 79 s on 4 vCPUs (Intel Xeon).", "r²SCAN single point with electric field gradients on a coarser k-mesh as a check (3 atoms, 6,912 k-points): 57 s on 4 vCPUs (Intel Xeon).", "r²SCAN single point (3 atoms, 3,888 k-points): 28 s on 4 vCPUs (AMD EPYC).", "Together these used 11 vCPU-minutes."]}}